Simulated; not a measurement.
{"formula": "Zr6Co16Si7", "space_group": "Fm-3m", "property": "Bader charges", "method": {"name": "r²SCAN, with Bader's analysis of the density", "program": "our DFT code", "known_error": "In our tests on over 100 crystals, our DFT code's and VASP's mean charges of an element differed by 0.01 e in the median, and by about 0.3 e at most, in perchlorates, where our DFT code's match a calculation with all the electrons."}, "notes": ["Sites are numbered by element in the order of the structure's list, and are given only where an element's atoms differ by 0.05 e or more.", "A Bader charge is not an oxidation state: in a salt it's usually smaller, and in an alloy it also counts how the atoms share the space.", "Our own script averages the atoms' charges, and gives any maximum of the density on a bond between two like atoms of a non-metal or metalloid to those atoms.", "Electrons between the atoms, as in an electride, count as an atom's unless the density has a maximum there.", "The remaining notes are on the crystal's structure and ground state.", "r²SCAN can give a metal moments that are too large, or that the real one lacks, and can choose the wrong order."], "values": {"mean_charges_e": {"Zr": 1.48, "Co": -0.49, "Si": -0.15}, "charges_of_unlike_sites_e": {"Co1": -0.37, "Co2": -0.6, "Si1": 0.08, "Si2": -0.19}, "mean_basin_volumes_Å3": {"Zr": 14.1, "Co": 12.2, "Si": 12.7}}, "structure": {"cell": {"a": 11.376}, "sites": [["Zr", "24e", 0.291, 0, 0], ["Co", "32f", 0.12, 0.12, 0.12], ["Co", "32f", 0.3265, 0.3265, 0.3265], ["Si", "4a", 0, 0, 0], ["Si", "24d", 0, 0.25, 0.25]], "relaxed_in": "r²SCAN", "starting_structure": "a calculated one from the Materials Project"}, "ground_state": {"method": "r²SCAN", "program": "our DFT code", "energy_above_hull_meV_per_atom": 0, "magnetic_order": "antiferromagnetic"}, "run_times": {"this_property": ["Our DFT code, r²SCAN single point with Bader charges (29 atoms, 6×6×6 k-mesh, spin-polarised): 91 s on 16 vCPUs (AMD EPYC)."]}}